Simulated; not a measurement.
{"formula": "La2RhIrSn4", "space_group": "Amm2", "property": "plasma frequency and Fermi velocity", "method": {"name": "r²SCAN", "program": "The DFT code and BoltzTraP2 26.3.1", "known_error": "In our tests on 28 metals, its plasma frequencies missed the measured ones by 13% in the median and were mostly too high, most of all in the magnets Fe and FeSn, at 1.7 and 2.6 times the measured."}, "notes": ["BoltzTraP2 interpolated the bands from 1283 irreducible k-points. The sums over the Fermi surface are at 300 K, without spin–orbit coupling. The plasma frequency is Drude's, unscreened. All electrons are taken to have one mean free path λ, which isn't calculated. Correlations that make electrons heavier are left out."], "structure": {"cell": {"a": 4.622, "b": 4.568, "c": 18.937}, "sites": [["La", "2a", 0, 0, 0], ["La", "2b", 0.5, 0, 0.226], ["Rh", "2a", 0, 0, 0.7925], ["Ir", "2b", 0.5, 0, 0.4352], ["Sn", "2a", 0, 0, 0.3637], ["Sn", "2a", 0, 0, 0.6579], ["Sn", "2b", 0.5, 0, 0.5702], ["Sn", "2b", 0.5, 0, 0.8619]], "relaxed_in": "r²SCAN", "starting_structure": "a calculated one from the Open Quantum Materials Database"}, "values": {"plasma_frequency_eV": 4.28, "rms_fermi_velocity_1e5_m_per_s": 6.39, "resistivity_times_mean_free_path_1e-16_ohm_m2": 17.6, "lowest_plasma_frequency_eV": 2.35, "highest_plasma_frequency_eV": 5.25, "resistivity_times_mean_free_path_along_best_axis_1e-16_ohm_m2": 11.6, "resistivity_times_mean_free_path_along_worst_axis_1e-16_ohm_m2": 57.3}, "ground_state": {"method": "r²SCAN", "program": "dft", "energy_above_hull_meV_per_atom": 9, "magnetic_order": "none"}, "notes_on_the_results": {"notes": ["The plasma frequency is 5.25 eV along a, 4.68 along b and 2.35 along c, with a root mean square of 4.28. On their own k-mesh, these sums have 0.43 states per eV and atom at the Fermi level.", "The resistivity times λ is 11.6 × 10⁻¹⁶ Ω m² along a, 14.9 along b and 57.3 along c, with a harmonic mean of 17.6."]}, "run_times": {"this_property": ["r²SCAN single point with band energies (8 atoms, 280 k-points, bands at 79 k-points): 29 s on 4 vCPUs (AMD EPYC).", "r²SCAN single point with band energies, 6 runs (8 atoms, 280 k-points): from 15 s (bands at 192 k-points) to 51 s (bands at 1,283 k-points) on 16 vCPUs (AMD EPYC), summing to 3.0 min.", "BoltzTraP2, band interpolation and Boltzmann transport, 4 runs (8 atoms, 6 bands): from 3 s (79 irreducible k-points) to 12 s (1,283 irreducible k-points) on 4 vCPUs (AMD EPYC), summing to 23 s.", "Together these used 51 vCPU-minutes."]}}